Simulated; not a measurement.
{"title": "In in place of Al, by its depth in AlSb(110)", "sort": "surface segregation", "process": "epitaxy on AlSb from the vapour, or its doping, pretreatment or contamination", "equation": "In (deep) + Al (shallow) → In (shallow) + Al (deep)", "surface": "AlSb(110): unreconstructed, and the face of cleavage rather than the usual one of growth. It is clean.", "series": [{"series": "surface segregation, as the crystal changes (dopant: In; its sublattice: cation sites; face: (110); cover: none)", "what_changes": "the crystal", "here": "AlSb"}, {"series": "surface segregation, as the dopant changes (its sublattice: cation sites; crystal: AlSb; face: (110); cover: none)", "what_changes": "the dopant", "here": "In"}], "method": {"slab": "The slab has 9 atomic layers, and was built at the bulk's r²SCAN+rVV10 lattice constants. Its lowest layer is held, as is the underside's ending of H. The top's reconstruction and cover were chosen, and weren't tested against others. The dopant was relaxed from the lattice's sites. No other form, such as an interstitial, was searched for. For this record DFT relaxed all but the 24 held atoms of the slab's 120 (Al₅₃InSb₅₄H₁₂), in a periodic cell of 13.06 by 12.32 Å at 90° (1.61 nm²) that is 32.5 Å high.", "dft": "Plane-wave PAW DFT in our DFT code, with a cutoff of 510 eV (around which the plane waves fade out), a 2×2 mesh of k-points shifted from Γ by 0.5 and 0.5 of a step, Gaussian smearing of 0.02 eV and a dipole correction. Structures were converged on r²SCAN+rVV10's own forces, to 0.03 eV/Å unless a doubt says otherwise, by our optimiser, in which a learned potential only chooses the next point. Each energy is then a single point with a search for lower electronic states, magnetic ones included. The values in HSE06-D3(BJ), rev-vdW-DF2, RPBE and ωB97M-V are such single points on r²SCAN+rVV10's structures, and not those methods' own minima or saddles. RPBE has no dispersion term, so can put a state that dispersion binds, as it does a large adsorbed molecule, far too high.", "search": "Each slab was relaxed by DFT from the built lattice, with no search for rebuilt forms, so a lower form may exist."}, "known_errors": ["This sort of step missed our check against measurements. Against 6 measured segregation enthalpies on Si(001) and Ge(001), r²SCAN+rVV10 was off by 0.29 eV on average (53% of their mean size), and too low in 4. On the same structures the error was 0.30 eV (53%) in HSE06-D3(BJ), 0.26 eV (47%) in rev-vdW-DF2, 0.28 eV (51%) in RPBE. Of 9 differences over 0.3 eV between those cases, r²SCAN+rVV10 had the right sign in 8, and was off by 0.39 eV (72%) on average. The references are all one laboratory's, from growth that may not have reached equilibrium, and no compound was checked.", "On our structures, mostly of non-metals, VASP's single points repeated 133 of r²SCAN+rVV10's barriers to 0.008 eV on average (1% of their mean size), and 159 reaction energies to 0.012 eV (1%). A finer k-mesh moved such values by under 0.01 eV on average (under 1%), and by 0.17 eV at most.", "Segregation energies can depend more on the k-mesh than that average, where the dopant gives a carrier. A dopant can also give its carrier to the surface's own states, and its energy then needn't have levelled off by the deep reference's layer.", "Energies are electronic ones, extrapolated to no smearing, with no zero-point, thermal or entropy terms and no spin–orbit coupling. They hold for this slab and coverage, and the slab's size wasn't varied for this case."], "values": [{"quantity": "segregation energy to the top atomic layer", "definition": "The neutral slab's energy with the In atom there, less that with it in the sixth atomic layer, so it's negative where the shallower site is favoured. There is one In atom to 161 Å² of the face, so neither state is the dilute bulk's.", "eV": {"r²SCAN+rVV10": -0.3, "HSE06-D3(BJ)": -0.3, "rev-vdW-DF2": -0.33, "RPBE": -0.38, "ωB97M-V": -0.26}, "agreement": "The slab's 4 methods with dispersion agree on the sign, and span 0.07 eV, or 23% of r²SCAN+rVV10's value. RPBE, without dispersion, has the same sign as r²SCAN+rVV10."}, {"quantity": "segregation energy to the second atomic layer", "definition": "As for the value before, at this site.", "eV": {"r²SCAN+rVV10": -0.05, "HSE06-D3(BJ)": -0.01, "rev-vdW-DF2": -0.08, "RPBE": -0.08, "ωB97M-V": -0.02}, "agreement": "The slab's 4 methods with dispersion agree on the sign, and span 0.07 eV. RPBE, without dispersion, has the same sign as r²SCAN+rVV10."}, {"quantity": "segregation energy to the third atomic layer", "definition": "As for the value before, at this site.", "eV": {"r²SCAN+rVV10": -0.02, "HSE06-D3(BJ)": -0.02, "rev-vdW-DF2": -0.02, "RPBE": -0.01, "ωB97M-V": -0.02}, "agreement": "The slab's 4 methods with dispersion agree on the sign, and span 0.00 eV."}, {"quantity": "segregation energy to the fourth atomic layer", "definition": "As for the value before, at this site.", "eV": {"r²SCAN+rVV10": 0.0, "HSE06-D3(BJ)": 0.0, "rev-vdW-DF2": -0.01, "RPBE": -0.01, "ωB97M-V": 0.0}, "agreement": "The slab's 4 methods with dispersion span 0.01 eV."}], "states": {"about": "All of these are r²SCAN+rVV10's, unless a key names another method. An atom's number is its place in the cell, and a bonded neighbour is any atom within about 1.3 times the sum of the covalent radii, which at a saddle can be a mere contact. A slab's gap and edges are those of the whole thin slab at its k-points, surface states and underside included, so they aren't the material's own. Those points omit Γ, so they can overstate even the slab's gap, and serve only to compare states. The dipole is the whole cell's, and is positive where its positive end is on top.", "each": [{"state": "In in the top atomic layer", "formula": "Al₅₃InSb₅₄H₁₂", "forms_relaxed_by_dft": 1, "bonded_neighbours_Å": {"In8": "Sb20 2.79, Sb4 2.79, Sb5 2.79"}, "bader_charges_e": {"In8": 0.49}, "gap_eV": {"r²SCAN+rVV10": 1.31, "HSE06-D3(BJ)": 1.62}, "band_edges_from_the_vacuum_eV": {"r²SCAN+rVV10": {"highest_filled": -5.21, "lowest_empty": -3.91}, "HSE06-D3(BJ)": {"highest_filled": -5.36, "lowest_empty": -3.74}}, "dipole_e_Å": 0.15, "positions_Å": "Sb4 2.05 4.23 25.15; Sb5 6.66 4.23 25.15; In8 4.35 5.60 24.39; Sb20 4.35 7.70 22.56"}, {"state": "In in the second atomic layer", "formula": "Al₅₃InSb₅₄H₁₂", "forms_relaxed_by_dft": 1, "bonded_neighbours_Å": {"In16": "Sb13 2.81, Sb14 2.81, Sb28 2.83, Sb4 2.85"}, "bader_charges_e": {"In16": 0.49}, "gap_eV": {"r²SCAN+rVV10": 1.29, "HSE06-D3(BJ)": 1.6}, "band_edges_from_the_vacuum_eV": {"r²SCAN+rVV10": {"highest_filled": -5.22, "lowest_empty": -3.94}, "HSE06-D3(BJ)": {"highest_filled": -5.37, "lowest_empty": -3.77}}, "dipole_e_Å": 0.14, "positions_Å": "Sb4 2.18 4.49 25.30; Sb13 -0.09 1.42 22.65; Sb14 4.44 1.42 22.65; In16 2.18 3.07 22.83; Sb28 2.18 4.58 20.43"}, {"state": "In in the third atomic layer", "formula": "Al₅₃InSb₅₄H₁₂", "forms_relaxed_by_dft": 1, "bonded_neighbours_Å": {"In32": "Sb44 2.79, Sb28 2.80, Sb29 2.80, Sb20 2.82"}, "bader_charges_e": {"In32": 0.5}, "gap_eV": {"r²SCAN+rVV10": 1.29, "HSE06-D3(BJ)": 1.61}, "band_edges_from_the_vacuum_eV": {"r²SCAN+rVV10": {"highest_filled": -5.23, "lowest_empty": -3.93}, "HSE06-D3(BJ)": {"highest_filled": -5.37, "lowest_empty": -3.76}}, "dipole_e_Å": 0.13, "positions_Å": "Sb20 4.35 7.72 22.77; Sb28 2.08 4.44 20.51; Sb29 6.63 4.44 20.51; In32 4.35 6.07 20.48; Sb44 4.35 7.68 18.20"}, {"state": "In in the fourth atomic layer", "formula": "Al₅₃InSb₅₄H₁₂", "forms_relaxed_by_dft": 1, "bonded_neighbours_Å": {"In40": "Sb38 2.79, Sb37 2.79, Sb28 2.80, Sb52 2.80"}, "bader_charges_e": {"In40": 0.52}, "gap_eV": {"r²SCAN+rVV10": 1.27, "HSE06-D3(BJ)": 1.59}, "band_edges_from_the_vacuum_eV": {"r²SCAN+rVV10": {"highest_filled": -5.22, "lowest_empty": -3.95}, "HSE06-D3(BJ)": {"highest_filled": -5.37, "lowest_empty": -3.78}}, "dipole_e_Å": 0.13, "positions_Å": "Sb28 2.18 4.59 20.62; Sb37 -0.10 1.38 18.29; Sb38 4.45 1.38 18.29; In40 2.18 3.00 18.32; Sb52 2.18 4.60 16.02"}, {"state": "In in the sixth atomic layer", "formula": "Al₅₃InSb₅₄H₁₂", "forms_relaxed_by_dft": 1, "bonded_neighbours_Å": {"In64": "Sb61 2.79, Sb62 2.79, Sb52 2.80, Sb76 2.80"}, "bader_charges_e": {"In64": 0.52}, "gap_eV": {"r²SCAN+rVV10": 1.28, "HSE06-D3(BJ)": 1.59}, "band_edges_from_the_vacuum_eV": {"r²SCAN+rVV10": {"highest_filled": -5.23, "lowest_empty": -3.95}, "HSE06-D3(BJ)": {"highest_filled": -5.37, "lowest_empty": -3.78}}, "dipole_e_Å": 0.13, "positions_Å": "Sb52 2.18 4.60 16.23; Sb61 -0.10 1.37 13.95; Sb62 4.45 1.37 13.95; In64 2.18 2.99 13.94; Sb76 2.18 4.60 11.64"}]}, "run_times": ["r²SCAN+rVV10 relaxation in our DFT code, with the learned potential PET-MAD choosing the steps, 5 runs (120 atoms): 109 to 203 s each on 16 vCPUs (AMD EPYC, Intel Xeon).", "r²SCAN+rVV10 single point in our DFT code, with a search for lower electronic states, 5 runs (120 atoms): 191 to 771 s each on 16 vCPUs (AMD EPYC, Intel Xeon).", "rev-vdW-DF2 single point in our DFT code, with a search for lower electronic states, 5 runs (120 atoms): 139 to 202 s each on 16 vCPUs (AMD EPYC, Intel Xeon).", "RPBE single point in our DFT code, with a search for lower electronic states, 5 runs (120 atoms): 127 to 239 s each on 16 vCPUs (AMD EPYC, Intel Xeon).", "HSE06-D3(BJ) single point in our DFT code, with a search for lower electronic states, 3 runs (120 atoms): 750 to 2,147 s each on 32 vCPUs (AMD EPYC, Intel Xeon).", "ωB97M-V single point in our DFT code, with a search for lower electronic states, 2 runs (120 atoms): 7,751 to 8,960 s each on 32 vCPUs (Intel Xeon).", "ωB97M-V single point in our DFT code, with a search for lower electronic states, 3 runs (120 atoms): 109 to 113 s each on one H100.", "HSE06-D3(BJ) single point in our DFT code, with a search for lower electronic states, 2 runs (120 atoms): 33 to 34 s each on one H100."]}